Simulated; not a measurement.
{"formula": "C5H4CuN2O4", "space_group": "P2_1/c", "property": "effective masses", "method": {"name": "r²SCAN+rVV10 without spin–orbit coupling or phonons, as the bare bands' conductivity masses, averaged over each edge's carriers at 300 K", "program": "The DFT code and BoltzTraP2 26.3.1"}, "notes": ["The layers lie in the bc plane.", "A carrier's mass is the harmonic mean over directions.", "The distance to the next band is the least at one k-point, among the states within 0.1 eV of the edge.", "The masses are averaged over magnetic domains.", "The moments are held in their order, which a real crystal may have lost at 300 K. Another order, even of nearly the same energy, can halve or double a heavy mass.", "Values are capped at 50 mₑ. A heavier mass is only rough, and the interpolation's noise can make it far too light.", "The remaining notes are on the crystal's structure and ground state.", "r²SCAN binds monovalent Cu in oxides too weakly against divalent Cu and the metal, by about 0.1 eV for each Cu atom in our test against measurement. So it makes Cu₂O unstable against CuO and Cu, though the real one is stable.", "Without a U, the gap in r²SCAN+rVV10 of a compound with moments on an open d shell can be several times too narrow.", "r²SCAN+rVV10 can choose the wrong magnetic order, or give one to a crystal that really has none."], "caution": "Some of these results are doubtful; see the notes after them.", "values": {"electron_mass_mₑ": "over 50", "electron_masses_by_direction_mₑ": {"normal to the bc plane": "over 50", "along b": "over 50", "along c": "over 50"}, "electron_mass_within_layers_mₑ": "over 50", "electron_density_of_states_mass_mₑ": 29, "effective_density_of_conduction_states_at_300_K_per_cm3": 4e+21, "distance_to_the_next_conduction_band_of_its_spin_eV": 0.0, "hole_mass_mₑ": 2.9, "hole_masses_by_direction_mₑ": {"along b": 1.8, "along c": 2.0, "normal to the bc plane": "over 50"}, "hole_mass_within_layers_mₑ": 1.9, "hole_density_of_states_mass_mₑ": 3.9, "effective_density_of_valence_states_at_300_K_per_cm3": 1.9e+20, "distance_to_the_next_valence_band_of_its_spin_eV": 0.18}, "structure": {"cell": {"a": 8.263, "b": 9.221, "c": 8.331, "beta": 92.48}, "sites": [["Cu", "4e", 0.1272, 0.239, 0.3967], ["C", "4e", 0.0194, 0.014, 0.0914], ["C", "4e", 0.0845, 0.5323, 0.0115], ["C", "4e", 0.4007, 0.0661, 0.8092], ["C", "4e", 0.4338, 0.5643, 0.6831], ["C", "4e", 0.4797, 0.232, 0.4207], ["O", "4e", 0.0251, 0.0826, 0.8115], ["O", "4e", 0.0915, 0.1279, 0.13], ["O", "4e", 0.0923, 0.6599, 0.0652], ["O", "4e", 0.2024, 0.0449, 0.4768], ["N", "4e", 0.3481, 0.1945, 0.8734], ["N", "4e", 0.3869, 0.6928, 0.6125], ["H", "4e", 0.2716, 0.7322, 0.593], ["H", "4e", 0.3165, 0.5139, 0.2623], ["H", "4e", 0.347, 0.4849, 0.7189], ["H", "4e", 0.4812, 0.1275, 0.4781]], "relaxed_in": "r²SCAN+rVV10", "starting_structure": "a measured one from the Crystallography Open Database"}, "ground_state": {"method": "r²SCAN+rVV10", "program": "dft", "energy_above_hull_meV_per_atom": 166, "magnetic_order": "antiferromagnetic"}, "notes_on_the_results": {"notes": ["Electrons: 100 mₑ normal to the bc plane, 840 along b and 1300 along c, with a harmonic mean of 260. Within the layers the mass runs from 840 mₑ along b to 1300 along c, with a harmonic mean of 1000. Their density-of-states mass, with all bands and valleys, is 29.4 mₑ. Two bands of one spin meet at the edge, to within 5 meV.", "Holes: 1.84 mₑ along b, 1.99 along c and 540 normal to the bc plane, with a harmonic mean of 2.86. Within the layers the mass runs from 1.84 mₑ along b to 1.99 along c, with a harmonic mean of 1.91. Their density-of-states mass, with all bands and valleys, is 3.85 mₑ. At the edge's own wavevector, the next band of its spin lies 0.34 eV lower. Among the states within 0.1 eV of the edge, that vertical distance falls to about 0.18 eV.", "The gap of these bands, 1.21 eV, is well under HSE06's, 3.83, but HSE06 can overstate the gaps of such compounds, so either may be the nearer.", "The magnetic cell is twice as large as the crystal's primitive cell. That folds the bands, so the next band can be the same one, brought from another wavevector."], "on_the_method": {"known_error": "We have no test on magnets or on bands as narrow as its electrons', whose masses depend strongly on the functional, and whose real carriers often hop as small polarons."}}, "run_times": {"this_property": ["r²SCAN+rVV10 single point with band energies, 9 runs (128 atoms, 36 k-points, spin-polarised): from 1.8 min (bands at 1 k-point) to 8.6 min (bands at 205 k-points) on 16 vCPUs (AMD EPYC), summing to 54 min.", "BoltzTraP2, band interpolation and Boltzmann transport (128 atoms, 14 bands, 457 irreducible k-points): 3 s on 4 vCPUs (AMD EPYC).", "Together these used 14 vCPU-hours."]}}